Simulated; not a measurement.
{"formula": "ZnS", "space_group": "P3m1", "property": "lattice thermal conductivity", "of": {"temperature_K": 600}, "method": {"name": "the phonons' Boltzmann equation with three-phonon, four-phonon and isotope scattering, and wave-like tunnelling between branches, on forces from r²SCAN", "program": "The DFT code, phono3py 4.13 and FourPhonon 1.3, with our own scripts for the force constants", "known_error": "In our test of r²SCAN near 300 K on 7 crystals with such strongly damped phonons, it was typically a factor of 1.4 from the measured value, and mostly too low."}, "notes": ["The conductivity is a mean over directions, for the perfect lattice as it is at 0 K, whether or not that survives to this temperature.", "The force constants were fitted to the forces in 70 randomly displaced supercells, with Born charges found by perturbation theory with r²SCAN.", "The strongest bonds set the cubic forces' share, which says little of a loosely held atom.", "The carriers' medians are weighted by the heat that each mode carries, and that of the free path needn't be the product of the other two. These medians follow whichever modes still carry the heat, so more scattering can raise them.", "Branches are counted from the lowest at each wavevector.", "The phonons' mesh has 363 wavevectors, and a listed mode's share of the heat is that of all its equivalent wavevectors together. The modes nearest Γ also stand for the longer waves that the mesh misses, so their shares, and those of the lowest frequencies, depend on the mesh. The four-phonon rates are sampled at random, so the lifetime and share of a mode that is scattered mostly that way can be far off.", "Tunnelling between branches is in the conductivity, and is left out of the shares of the heat and of the medians.", "The grains' walls are taken to scatter every phonon. The values by axis within one grain have the bulk crystal's tunnelling.", "An element's sites are numbered in the order in which the structure lists them.", "Wavevectors q are in the reciprocal axes of the conventional cell.", "The remaining notes are on the crystal's structure and ground state.", "The gap in r²SCAN is typically 20 to 30% too narrow, by our tests."], "caution": "Some of these results are doubtful; see the notes after them.", "structure": {"cell": {"a": 3.81, "c": 31.133}, "sites": [["Zn", "1a", 0, 0, 0], ["Zn", "1a", 0, 0, 0.2002], ["Zn", "1a", 0, 0, 0.4004], ["Zn", "1a", 0, 0, 0.7002], ["Zn", "1b", "1/3", "2/3", 0.1001], ["Zn", "1b", "1/3", "2/3", 0.5003], ["Zn", "1b", "1/3", "2/3", 0.8001], ["Zn", "1c", "2/3", "1/3", 0.3003], ["Zn", "1c", "2/3", "1/3", 0.6002], ["Zn", "1c", "2/3", "1/3", 0.9001], ["S", "1a", 0, 0, 0.0749], ["S", "1a", 0, 0, 0.2751], ["S", "1a", 0, 0, 0.4753], ["S", "1a", 0, 0, 0.7751], ["S", "1b", "1/3", "2/3", 0.1752], ["S", "1b", "1/3", "2/3", 0.5752], ["S", "1b", "1/3", "2/3", 0.8751], ["S", "1c", "2/3", "1/3", 0.3753], ["S", "1c", "2/3", "1/3", 0.6752], ["S", "1c", "2/3", "1/3", 0.975]], "relaxed_in": "r²SCAN", "starting_structure": "a calculated one from the Materials Project"}, "values": {"conductivity_W_per_m_K": 12, "conductivity_by_axis_W_per_m_K": {"a": 13, "b": 13, "c": 11}, "isotopically_pure_conductivity_W_per_m_K": 13, "conductivity_in_100_nm_grains_W_per_m_K": 5.9, "conductivity_by_axis_within_one_100_nm_grain_W_per_m_K": {"a": 6.2, "b": 6.2, "c": 5.3}, "frequency_below_which_heat_is_carried_in_100_nm_grains_cm-1": {"50%": 69, "90%": 135}, "percent_of_heat_by_the_lowest_three_branches_in_100_nm_grains": 23, "lattice_thermal_diffusivity_mm2_per_s": 6.0, "isochoric_heat_capacity_MJ_per_m3_K": 2.06, "heat_carriers": {"median_free_path_nm": 120, "median_speed_km_per_s": 2.7, "median_lifetime_ps": 44, "percent_of_heat_capacity_that_carries_half_the_heat": 0.84}, "frequency_below_which_heat_is_carried_cm-1": {"50%": 54, "90%": 106}, "percent_of_heat_by_frequency_cm-1": {"0 to 40": 28, "40 to 60": 32, "60 to 80": 21, "80 to 100": 8, "100 to 120": 2, "120 to 140": 4, "over 140": 4}, "percent_of_heat_by_branch": {"1": 13, "2": 11, "3": 8, "4": 9, "5": 7, "6": 5, "7 to 60": 47}, "modes_that_carry_the_most_heat": [{"branch": 8, "at": "q = (1/11, 0, 0)", "equivalent_wavevectors": 6, "frequency_cm-1": 52, "speed_km_per_s": 5.3, "lifetime_ps": 63, "percent_of_heat": 6.2}, {"branch": 8, "at": "q = (1/11, 0, 1/3)", "equivalent_wavevectors": 6, "frequency_cm-1": 53, "speed_km_per_s": 4.8, "lifetime_ps": 63, "percent_of_heat": 4.4}, {"branch": 10, "at": "q = (0, 1/11, 1/3)", "equivalent_wavevectors": 6, "frequency_cm-1": 58, "speed_km_per_s": 4.8, "lifetime_ps": 44, "percent_of_heat": 3.1}, {"branch": 2, "at": "q = (1/11, 0, 0)", "equivalent_wavevectors": 6, "frequency_cm-1": 27, "speed_km_per_s": 2.7, "lifetime_ps": 120, "percent_of_heat": 3.1}, {"branch": 1, "at": "q = (0, 1/11, 1/3)", "equivalent_wavevectors": 6, "frequency_cm-1": 26, "speed_km_per_s": 2.7, "lifetime_ps": 130, "percent_of_heat": 2.7}, {"branch": 1, "at": "q = (1/11, 0, 0)", "equivalent_wavevectors": 6, "frequency_cm-1": 25, "speed_km_per_s": 2.7, "lifetime_ps": 97, "percent_of_heat": 2.4}, {"branch": 2, "at": "q = (0, 1/11, 1/3)", "equivalent_wavevectors": 6, "frequency_cm-1": 26, "speed_km_per_s": 2.5, "lifetime_ps": 130, "percent_of_heat": 2.4}, {"branch": 5, "at": "q = (0, 0, 1/3)", "equivalent_wavevectors": 2, "frequency_cm-1": 21, "speed_km_per_s": 5.9, "lifetime_ps": 200, "percent_of_heat": 2.2}], "heat_capacity_weighted_anharmonic_linewidth_percent_of_frequency": 4.0, "cubic_forces_at_classical_thermal_displacements_percent_of_harmonic": 29, "four_phonon_percent_of_heat_carrying_phonons_scattering": 31, "tunnelling_percent_of_conductivity": 4}, "ground_state": {"method": "r²SCAN", "program": "dft", "energy_above_hull_meV_per_atom": 0, "magnetic_order": "none"}, "notes_on_the_results": {"notes": ["The conductivity would be 51% higher without four-phonon scattering, and 1% lower in the relaxation-time approximation.", "Our own correction for the longest sound waves, which phono3py's mesh samples poorly, gives 11% of the conductivity.", "Tunnelling isn't calculated again for the mean values without four-phonon scattering, with one isotope of each element and in grains, but is held at 0.44 W/(m K).", "By the fitted force constants, the lowest optical mode at Γ is 28 cm⁻¹, moving the atoms mostly perpendicular to c, with 68% of its kinetic energy on Zn (14% on Zn1 and 14% on Zn6) and 32% on S; and the lowest mode of the waves that double the cell, at A, is 14 cm⁻¹, moving the atoms mostly perpendicular to c, with 67% of its kinetic energy on Zn (13% on Zn7 and 13% on Zn4) and 33% on S. Under 40 cm⁻¹ the fit can be off by tens of cm⁻¹, and can hide a weak instability.", "At 600 K its phonons are strongly damped. Heat then also shifts their frequencies, which is left out, and can change the value by a third or more.", "In its harmonic spectrum, by frozen waves, a mode at Γ or on the zone's boundary is too soft, beside the calculation's noise, to be sure of its frequency or that it's real."]}, "run_times": {"this_property": ["Drawing of randomly displaced supercells: 2 s on 4 vCPUs (AMD EPYC).", "r²SCAN single point, 74 runs: from 13 s (60 atoms, 9 k-points) to 45 s (100 atoms, 12 k-points) on 16 vCPUs (AMD EPYC), summing to 28 min.", "r²SCAN DFPT permittivity and Born charges with their ground state (20 atoms, 49 k-points, further k-points of its own for the field's response): 53 s on 16 vCPUs (AMD EPYC).", "phono3py and FourPhonon, phonon Boltzmann transport with three-phonon scattering and randomly sampled four-phonon processes, after a fit of force constants to given forces (20 atoms, 363 three-phonon q-points): 8.0 min on 16 vCPUs (AMD EPYC).", "Together these used 9.8 vCPU-hours."]}}